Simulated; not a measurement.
{"material": "amorphous B₅₃Mg₄₇ oxynitride with 45% N", "nominal_atomic_percent": {"B": 26.07, "Mg": 23.12, "N": 22.86, "O": 27.94}, "how_its_cells_were_made": "The learned potential PET-MAD-S 1.6 cooled 6 melts of about 101 atoms (starting temperature 2700 to 3400 K) at 75 to 93 K/ps, with its pressure corrected to DFT's, to 45% of their starting temperature, and then to 300 K in a few ps. VASP, in r²SCAN+rVV10 without spin, then relaxed each glass's atoms and volume at 0 K. Springs kept the hot anions from pairing. So fast a quench leaves more disorder than a real glass has, and the composition may really crystallise or unmix.", "caution": "Some of these results are doubtful; see the notes after them.", "cell": "Number 3 of 6. One cell's values scatter about the glass's.", "atoms_in_the_cell": {"B": 27, "Mg": 23, "N": 23, "O": 29}, "structure": {"method": "A learned potential's quench, last relaxed in r²SCAN+rVV10 by our DFT code.", "cubic_cell_side_angstrom": 10.302, "positions_angstrom": {"B": [[4.97, 8.93, 8.5], [2.94, 3.53, 6.14], [3.08, 6.03, 2.01], [1.49, 5.2, 0.33], [6.65, 5.22, 4.89], [8.86, 4.29, 4.87], [5.09, 3.99, 8.27], [0.38, 3.58, 3.21], [2.36, 9.86, 9.09], [8.05, 6.34, 9.12], [8.89, 1.55, 8.68], [9.92, 6.55, 10.24], [3.7, 4.13, 0.49], [5.43, 10.21, 6.21], [6.74, 7.85, 2.16], [10.25, 0.25, 5.07], [1.04, 7.72, 8.62], [2.6, 4.52, 3.9], [9.44, 8.28, 5.9], [8.52, 3.54, 2.16], [5.36, 7.62, 5.49], [1.22, 8.45, 4.67], [0.85, 5.08, 8.3], [2.53, 2.3, 2.82], [5.75, 0.61, 2.04], [7.59, 1.47, 6.5], [1.57, 0.16, 1.28]], "Mg": [[2.18, 10.11, 6.5], [6.47, 3.11, 0.29], [0.67, 5.69, 5.62], [9.51, 3.62, 10.2], [3.14, 7.37, 4.02], [1.22, 8.08, 1.1], [5.6, 6.36, 9.78], [7.54, 8.98, 7.89], [4.16, 1.77, 7.35], [5.54, 2.42, 4.43], [3.4, 6.95, 7.78], [4.25, 8.47, 0.97], [1.82, 2.49, 9.05], [10.04, 9.89, 9.68], [5.76, 5.19, 2.31], [10.04, 1.1, 2.54], [7.82, 6.53, 6.49], [7.42, 9.91, 4.37], [6.55, 1.07, 9.09], [0.2, 2.73, 6.46], [3.62, 0.24, 3.85], [3.73, 1.15, 0.83], [4.42, 5.22, 5.33]], "N": [[7.81, 4.7, 5.54], [8.67, 1.84, 7.18], [5.61, 9.87, 7.77], [6.49, 1.01, 5.86], [3.5, 5.49, 3.26], [2.45, 4.61, 5.33], [7.36, 4.01, 1.87], [0.16, 9.11, 5.34], [9.83, 3.1, 2.11], [7.18, 6.98, 8.39], [1.89, 1.15, 2.22], [0.02, 7.8, 9.62], [2.42, 9.82, 0.28], [8.86, 5.67, 9.96], [6.21, 6.54, 5.2], [10.08, 4.04, 4.45], [1.8, 8.86, 8.19], [5.5, 2.79, 8.58], [5.87, 7.12, 1.46], [2.79, 5.22, 0.84], [1.82, 3.52, 3.13], [1.04, 4.4, 9.53], [4.44, 7.99, 9.25]], "O": [[0.59, 6.14, 0.92], [1.49, 6.43, 8.11], [0.89, 1.08, 5.59], [8.17, 8.77, 6.08], [2.89, 7.42, 1.96], [7.52, 8.58, 2.84], [5.85, 4.38, 4.13], [0.21, 4.58, 7.24], [5.79, 1.18, 0.74], [5.68, 8.97, 5.32], [4.08, 0.39, 5.89], [3.26, 2.9, 0.14], [2.85, 0.71, 8.49], [4.66, 10.01, 2.15], [8.1, 2.41, 9.6], [6.44, 1.0, 3.11], [1.25, 7.13, 4.38], [8.32, 0.09, 8.98], [5.03, 4.49, 0.56], [0.25, 9.89, 1.36], [0.01, 1.56, 9.09], [9.67, 7.01, 6.28], [3.84, 2.14, 3.25], [4.3, 3.24, 5.97], [9.24, 0.61, 4.23], [4.65, 5.23, 8.12], [2.29, 2.85, 7.14], [4.04, 7.27, 5.9], [2.39, 9.17, 4.4]]}}, "density": {"method": "The volume that VASP's r²SCAN+rVV10 gave after the learned potential's quench.", "known_error": "It was 4% from the measured density (root mean square) in 45 oxide glasses and dense films.", "g_per_cm3": 2.49}, "thermal_conductivity": {"method": "Calculated by the harmonic theory of Allen and Feldman, in r²SCAN+rVV10 without spin, by our plane-wave PAW DFT code. That relaxed the cell's atoms again at its volume, to 0.003 eV/Å, and found its force constants by perturbation theory, at 500 eV and Γ. They were interpolated to 4×4×4 wavevectors, with the long-ranged forces of the Born charges. A mode's diffusivity sums its couplings to the others by the heat flux, and we gave that sum's delta function a Gaussian's standard deviation of 1.5 meV, which is four spacings of the lower half of the modes. The modes have Bose–Einstein statistics, and the structure is frozen at every temperature. Anharmonicity, the long free paths of sound waves, any electrons' heat and a film's interfaces are left out.", "known_error": "It usually reads low, and it failed its check on films. For about 55 bulk oxide glasses at room temperature, it gave a median 0.8 of the measured value, and 0.65 to 1.1 for eight in ten. About a quarter of those were measured as diffusivities, which we multiplied by our own heat capacities. For 19 oxide and nitride films the median was 0.8 too, but that range was 0.5 to 1.6, and it predicted the changes between one laboratory's films no better than assuming none. In–Zn and In–Ga–Zn oxides read 0.45 to 0.75, and no oxide of Hf or Zr could be checked. Other temperatures are nearly unchecked, and the cold values can be much lower still, as Si₃N₄'s was at 100 K.", "at_300_k_w_per_m_k": 1.01, "along_x_y_and_z_at_300_k_w_per_m_k": [0.982, 1.11, 0.932], "by_temperature_w_per_m_k": {"100 K": 0.489, "150 K": 0.701, "200 K": 0.843, "250 K": 0.939, "300 K": 1.01, "400 K": 1.09, "500 K": 1.15, "600 K": 1.18}}, "dielectric_response": {"method": "Perturbation theory in r²SCAN+rVV10 by our DFT code, on a shifted 2×2×2 mesh, with the ions' part from the harmonic modes at Γ. One soft mode can dominate that part in a cell.", "known_error": "These weren't themselves checked against measurements. In 356 oxide cells both constants were a median 2% above those of a method in VASP, whose static constant erred by about 25% against measured oxides. That one was 1.6 to 1.8 times too high for five of nine films with much La or Zr, and only 0.4 to 0.6 of the four highest measured constants, those of Nb₂O₅, SrTa₂O₆, LaLuO₃ and a bismuth borate.", "electronic_dielectric_constant": 3.06, "static_dielectric_constant": 9.66, "mean_born_charges_e": {"B": 1.9, "Mg": 2.05, "N": -2.03, "O": -1.78}}, "notes_on_the_results": {"caution": ["In this cell, as last relaxed in r²SCAN+rVV10 by our DFT code, boron has only two neighbours within 2 Å at 7 of 27 sites. The learned potential's fast quench often leaves such atoms, which a real glass needn't have. In r²SCAN+rVV10, cells with them typically have a harmonic mode at 1,800 to 2,100 cm⁻¹, which cells without them lack."]}, "run_times": ["r²SCAN+rVV10 relaxation, perturbation theory with a field and Allen–Feldman sums in our DFT code (102 atoms): 347 s on 16 vCPUs (AMD EPYC)."]}